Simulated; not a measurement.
{"formula": "NpOBr2", "space_group": "Cm", "property": "effective masses", "method": {"name": "r²SCAN+rVV10 without spin–orbit coupling or phonons, as the bare bands' conductivity masses, averaged over each edge's carriers at 300 K", "program": "The DFT code and BoltzTraP2 26.3.1"}, "notes": ["The layers lie in the ab plane.", "A carrier's mass is the harmonic mean over directions.", "The distance to the next band is the least at one k-point, among the states within 0.1 eV of the edge.", "The moments are held in their order, which a real crystal may have lost at 300 K. Another order, even of nearly the same energy, can halve or double a heavy mass.", "Values are capped at 50 mₑ. A heavier mass is only rough, and the interpolation's noise can make it far too light.", "In reality an actinide's 5f bands are much changed by spin–orbit coupling and by correlation, which are left out, so the figures for any edge that is made of them are only a rough guide.", "The remaining notes are on the crystal's structure and ground state.", "A partly filled 5f shell has several states in r²SCAN, and a calculation can end in one that is up to 0.1 eV per atom above the lowest, with another gap and another ranking of the magnetic orders.", "The ground state's moments on neptunium are the spins alone, without the orbital moments that spin–orbit coupling brings. The real moments on neptunium, and their order, may be quite different, or they may vanish.", "r²SCAN puts the filled 5f levels of neptunium too high and the empty ones too low, so the real gap may be much wider than r²SCAN's, as it was by 1.5 to 2 eV in our tests of three dioxides.", "With spin–orbit coupling a gap in r²SCAN+rVV10 is usually too narrow, so it needn't be nearer the real one than the gap without.", "r²SCAN+rVV10 can choose the wrong magnetic order, or give one to a crystal that really has none."], "caution": "Some of these results are doubtful; see the notes after them.", "values": {"electron_mass_mₑ": 7.7, "electron_masses_by_direction_mₑ": {"along a": 4.5, "along b": 6.0, "normal to the ab plane": "over 50"}, "electron_mass_within_layers_mₑ": 5.2, "electron_density_of_states_mass_mₑ": 11, "effective_density_of_conduction_states_at_300_K_per_cm3": 9e+20, "distance_to_the_next_conduction_band_of_its_spin_eV": 0.14, "hole_mass_mₑ": 7.8, "hole_masses_by_direction_mₑ": {"along b": 3.4, "along a": 12, "normal to the ab plane": "over 50"}, "hole_mass_within_layers_mₑ": 5.2, "hole_density_of_states_mass_mₑ": 11, "effective_density_of_valence_states_at_300_K_per_cm3": 9.5e+20, "distance_to_the_next_valence_band_of_its_spin_eV": 0.17}, "structure": {"cell": {"a": 6.604, "b": 3.942, "c": 7.579, "beta": 107.23}, "sites": [["Np", "2a", 0, 0, 0], ["O", "2a", 0.3177, 0, 1], ["Br", "2a", 0.5598, 0, 0.7148], ["Br", "2a", 0.7537, 0, 0.285]], "relaxed_in": "r²SCAN+rVV10", "starting_structure": "a calculated one from the Alexandria database"}, "ground_state": {"method": "r²SCAN+rVV10", "program": "dft", "energy_above_hull_meV_per_atom": 0, "magnetic_order": "antiferromagnetic"}, "notes_on_the_results": {"notes": ["Electrons: 4.52 mₑ along a, 6.05 along b and over 470 normal to the ab plane, with a harmonic mean of 7.72. Within the layers the mass runs from 4.52 mₑ along a to 6.05 along b, with a harmonic mean of 5.17. Their density-of-states mass, with all bands and valleys, is 10.9 mₑ. At the edge's own wavevector, the next band of its spin lies 0.21 eV higher. Among the states within 0.1 eV of the edge, that vertical distance falls to about 0.14 eV.", "Holes: 3.35 mₑ along b, 11.8 along a and 440 normal to the ab plane, with a harmonic mean of 7.78. Within the layers the mass runs from 3.35 mₑ along b to 11.8 along a, with a harmonic mean of 5.22. Their density-of-states mass, with all bands and valleys, is 11.2 mₑ. At the edge's own wavevector, the next band of its spin lies 0.23 eV lower. Among the states within 0.1 eV of the edge, that vertical distance falls to about 0.17 eV.", "The gap of these bands, 0.99 eV, is well under HSE06's, 2.60, so their edges may be other states than the real ones, or have other shapes.", "The magnetic cell is twice as large as the crystal's primitive cell. That folds the bands, so the next band can be the same one, brought from another wavevector.", "The remaining notes are on the crystal's structure and ground state.", "Against the structure on which the magnetic orders were first compared, the lowest one's relaxation strains the crystal by up to 3.5% and shifts atoms by up to 0.09 Å."], "on_the_method": {"known_error": "We have no test on magnets or on bands as narrow as its electrons' and holes', whose masses depend strongly on the functional, and whose real carriers often hop as small polarons."}}, "run_times": {"this_property": ["r²SCAN+rVV10 single point with band energies, 5 runs (8 atoms, 200 k-points, spin-polarised): from 36 s (bands at 1 k-point) to 97 s (bands at 320 k-points) on 16 vCPUs (Intel Xeon), summing to 5.8 min.", "BoltzTraP2, band interpolation and Boltzmann transport (8 atoms, 12 bands, 344 irreducible k-points): 9 s on 4 vCPUs (AMD EPYC).", "Together these used 93 vCPU-minutes."]}}